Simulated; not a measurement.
{"formula": "RbCrO3Cl", "space_group": "P2_1/c", "property": "surface energy and band edges", "of": {"face": "(1 0 -1)", "termination": "Cl, with half a plane of O at 0.33 Å, Cr (out of CrO) at 1.25 Å, Rb (out of RbO) at 1.50 Å, O (out of RbO) at 2.04 Å, O (out of CrO) at 2.28 Å, Cl at 2.86 Å, half a plane of O at 3.20 Å and CrO at 4.12 Å beneath it as cut"}, "method": {"name": "r²SCAN on a slab, with HSE06 for the band edges that are marked so", "program": "dft", "known_error": "In our tests on ten faces, ionisation energies were on average 0.4 eV off in HSE06 and 0.8 in r²SCAN, and up to 1.1 and 1.7 too low (MgO), and seven faces' affinities 0.3 and 0.4 eV off on average, and up to 0.9 and 1.2; the surface energy is untested."}, "notes": ["The band edges are the crystal's own, and leave out the face's states in the gap.", "The cut isn't flat, but goes round some atoms.", "The cut breaks 11.7 Rb–Cl (3.56 to 3.75 Å) and 7.0 Rb–O (2.92 to 2.98 Å) bonds per nm², for the two new faces together.", "The slab is bare and stoichiometric. A learned potential (PET-OMat) chose its cut and starting positions, from which r²SCAN relaxed it, with its middle held. A reconstruction may have been missed.", "The remaining notes are on the crystal's structure and ground state.", "In a chromate or an alkali metal's vanadate, the gap in r²SCAN can be too wide, as four were by 15 to 23% in our tests."], "caution": "Some of these results are doubtful; see the notes after them.", "values": {"surface_energy_J_per_m2": 0.14, "ionisation_energy_eV": 8.08, "electron_affinity_eV": 4.96, "ionisation_energy_hse06_eV": 8.9, "electron_affinity_hse06_eV": 4.51, "gap_at_face_eV": 2.68, "filled_surface_states_above_valence_top_eV": 0.45, "tensile_surface_stress_averaged_over_directions_N_per_m": 0.1, "outer_atoms_move_out_from_slab_middle_A": {"Cl": 0.44}}, "structure": {"cell": {"a": 8.038, "b": 7.583, "c": 8.023, "beta": 90.9}, "sites": [["Rb", "4e", 0.1833, 0.1446, 0.1353], ["Cr", "4e", 0.2223, 0.6275, 0.1299], ["Cl", "4e", 0.4521, 0.7213, 0.6411], ["O", "4e", 0.0718, 0.7341, 0.6178], ["O", "4e", 0.2072, 0.5113, 0.2953], ["O", "4e", 0.2233, 0.5011, 0.9707]], "relaxed_in": "r²SCAN", "starting_structure": "a measured one from the Crystallography Open Database", "slab": {"atoms": 72, "thickness_A": 17.2, "surface_cell": {"a": 7.58, "b": 11.27, "gamma": 90.0}}}, "ground_state": {"method": "r²SCAN", "program": "dft", "energy_above_hull_meV_per_atom": 5, "magnetic_order": "none"}, "notes_on_the_results": {"notes": ["The face is weakly bound and r²SCAN lacks long-range dispersion forces, so its surface energy may be too low.", "Another cut of this face gives 0.13 J/m²."]}, "run_times": {"this_property": ["The learned potential PET-OMat, first guess at the structure, which DFT may not use (24 atoms): 14 s on 4 vCPUs (AMD EPYC).", "The learned potential PET-OMat, screening and relaxations of candidate slabs, 4 runs: from 7 s (at most 200 atoms) to 18 min (at most 128 atoms, 16 faces) on 16 vCPUs (AMD EPYC), summing to 25 min.", "r²SCAN relaxation in a fixed cell, 12 runs (6 k-points, cell with vacuum): from 25 s (48 atoms, 5 steps) to 63 s (72 atoms, 8 steps) on 16 vCPUs, summing to 8.1 min.", "r²SCAN single point, 15 runs (cell with vacuum): from 12 s to 76 s (both of those: 48 atoms, 9 k-points) on 16 vCPUs, summing to 6.9 min.", "r²SCAN single point, 6 runs: from 13 s (24 atoms, 3×3×3 k-mesh) to 50 s (48 atoms, 4 k-points, cell with vacuum) on 4 vCPUs, summing to 3.1 min.", "r²SCAN single point with band energies, 6 runs (72 atoms, cell with vacuum): from 45 s to 84 s (both of those: 9 k-points, bands at 16 k-points) on 16 vCPUs, summing to 6.5 min.", "r²SCAN single point with band energies, 2 runs (24 atoms, bands at 1 k-point): 12 s (12 k-points) and 17 s (3×3×3 k-mesh) on 4 vCPUs.", "HSE06 single point with band energies (24 atoms, 12 k-points, bands at 1 k-point): 22 s on 16 vCPUs (AMD EPYC).", "HSE06 single point, 6 runs (48 atoms, 4 k-points, cell with vacuum): 54 s to 1.9 min each on 16 vCPUs, summing to 7.9 min.", "Together these used 15 vCPU-hours.", "These runs were for 6 cuts of its faces together."]}}